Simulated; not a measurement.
{"material": "amorphous Si₄O₅N₂", "defect": "Cu in place of Si", "method": "These results are calculated by density functional theory, in the hybrid HSE06 unless a key names another functional. The film is modelled by 6 periodic cells, with no surface, which were chosen from 32 for a low energy, a wide gap and few dangling bonds. First learned NEP potentials quenched them from the melt at about 4 K/ps and a chosen density, with springs against gas molecules, and the learned PET-MAD-S 1.6 annealed those. r²SCAN then aged each by keeping whichever of over 100 local disturbances lowered it, and r²SCAN+rVV10 relaxed it to zero stress. Plain r²SCAN then relaxed its atoms once more. Each site is a random Si atom of a cell. The film only relaxes about the defect, and isn't melted or annealed with it, so an impurity that was there during growth may be bonded otherwise. Our plane-wave PAW DFT code relaxed each charge at fixed volume and spin, first in r²SCAN (500 eV) from distorted starts and from the neighbouring charges' structures, and then in HSE06 (450 eV) from the best of those, at the k-point (¼, ¼, ¼), with Γ too for the band edges. Spin–orbit coupling and zero-point motion are left out. Charged cells have Kumagai and Oba's correction, and vertical levels that of Gake et al., both in our own code, with the film's dielectric constants from perturbation theory in r²SCAN, at Γ in one to three of its cells.", "known_error": "In our tests, mostly on vacancies, H and main-group guests in oxides and nitrides, a site's thermodynamic level in HSE06 moved by 0.05 eV in VASP at the same structures (root mean square), by 0.2 in a cell four times as large, and by 0.2 with 60% more starts, which moved a mean of six sites by 0.1. Most hardly moved, and a few by 1 eV or more. Those starts moved HSE06's vertical levels by 0.4 eV, and formation energies in both HSE06 and r²SCAN by 0.2, apart from two sites in Si₃N₄. Where we compared them, HSE06's gaps of such cells lay from about 1.5 eV under measured ones (SiO₂ and AlN) to about 1 over (Nb₂O₅), so whether a level near an edge is in a real film's gap isn't settled.", "check_against_measurements": "We found no measured level of an identified defect in an amorphous nitride. In HSE06, eleven vertical levels in amorphous oxides were 0.9 eV from measured absorption, photoemission and detrapping energies (root mean square), which misses our bar of 0.6, though an absorption also has the attraction that these leave out. The error in a change was 1.2 eV, against 2.1 for predicting none. HSE06's thermodynamic levels in two silicate glasses failed against redox potentials in melts: under 80% of pairs were in order, and changes were worse than predicting none. A melt compensates each charge and these cells don't, and the errors follow the defect's charge, by about 1 eV for each unit.", "warnings": ["Some of these results are doubtful; see the notes after them."], "definitions": "A level is the Fermi level at which two relaxed charges are equal in energy, whatever barrier lies between them. A vertical level keeps the atoms of its first charge, and has no attraction between electron and hole. Each method's edges are its own highest filled and lowest empty levels of the same cell with nothing added. They can be tail states, and they and the film's own traps can lie on the miscoordinated atoms that a fast quench leaves. U is the level at which a charge gains an electron less that at which it loses one. It is given only at sites where every carrier is on or beside the defect, and the spin on the Cu changes in both steps with no bond between anions made or broken, so its mean needn't be the difference of the mean levels. A carrier counts as spread if under about half of it lies in a sphere of 15 atoms' volume. So small a cell can't hold a shallow, hydrogen-like state. A state with no unpaired electron is spin-restricted. Each method has its own state of each charge, which is the lowest that it found, except that one with a spread carrier has to be 0.7 eV lower to count, and one with a carrier trapped elsewhere 0.5 eV. Charges that weren't tried can be lower, as the film itself can trap further carriers. A bond is any contact within 0.45 Å of the covalent radii's sum that no third atom bridges at over 80°. Formation energies have the Fermi level at the method's own valence edge, and exchange atoms with fcc Cu and Si. They leave out what the glass itself gained, where undoing the defect shows a gain. If the Cu held all the change, its formal valence would be the charge plus 4. An atom's spin or share is that in its Voronoi cell.", "charges_tried": ["0", "−1", "−2"], "charges_left_out_as_too_large_for_the_cell": ["−3"], "site": "4 of 6", "place_angstrom": [3.78, 10.1, 8.61], "bonds_of_the_Si_that_was_there_in_r2scan": "O at 1.63, N at 1.70, N at 1.77, N at 1.78 Å", "the_host_cells_atoms_by_number_of_bonds_in_r2scan": {"N": {"3": 20}, "O": {"2": 50}, "Si": {"4": 40}}, "structure_before_relaxing_made_from_the_r2scan_host": {"lattice_angstrom": [[11.634, 0.081, 0.13], [0.072, 10.887, 0.218], [0.131, 0.229, 11.407]], "positions_angstrom": {"N1": [5.5, 7.4, 11.11], "N2": [5.78, 10.94, 4.86], "N3": [0.69, 7.97, 0.64], "N4": [2.12, 9.98, 9.23], "N5": [9.8, 7.62, 12.07], "N6": [10.91, 5.09, 2.33], "N7": [3.94, 0.5, 9.6], "N8": [4.57, 8.75, 9.26], "N9": [9.28, 4.69, 0.34], "N10": [4.95, 4.87, 10.03], "N11": [6.13, 4.45, 7.3], "N12": [11.59, 7.49, 3.46], "N13": [0.51, 0.34, 4.69], "N14": [11.84, 6.14, 11.01], "N15": [1.89, 5.86, 1.93], "N16": [-0.2, 3.01, 0.3], "N17": [7.74, 4.02, 9.64], "N18": [2.92, 6.78, 10.64], "N19": [6.68, 0.52, 10.71], "N20": [10.61, 3.16, 5.19], "O21": [3.92, 6.02, 3.93], "O22": [7.98, 4.08, 4.97], "O23": [8.92, 4.46, 7.3], "O24": [6.73, 4.95, 0.52], "O25": [9.63, 2.28, 8.35], "O26": [8.79, 9.92, 0.2], "O27": [10.57, 6.12, 5.68], "O28": [1.85, 9.17, 4.85], "O29": [2.54, 2.8, 7.56], "O30": [9.46, 2.97, 2.76], "O31": [3.2, 11.35, 3.69], "O32": [6.92, 0.56, 2.13], "O33": [2.06, 4.56, 9.42], "O34": [8.93, 7.74, 4.4], "O35": [6.54, 7.03, 8.44], "O36": [5.43, 2.13, 3.46], "O37": [8.08, 1.61, 4.38], "O38": [3.67, 5.8, 7.96], "O39": [4.35, 5.2, 1.32], "O40": [0.36, 2.37, 2.86], "O41": [11.3, 8.68, 9.73], "O42": [5.16, 6.63, 6.15], "O43": [5.59, 2.44, 9.02], "O44": [0.9, 9.08, 7.18], "O45": [1.57, 0.88, 11.17], "O46": [10.46, 4.46, 9.43], "O47": [3.73, 4.32, 5.83], "O48": [0.88, 5.04, 4.41], "O49": [5.04, 1.81, 0.3], "O50": [1.63, 2.74, 5.1], "O51": [3.3, 9.46, 11.58], "O52": [7.85, 8.63, 2.26], "O53": [4.09, 7.69, 2.33], "O54": [0.49, 4.34, 7.08], "O55": [3.92, 1.74, 5.64], "O56": [10.64, 1.11, 10.55], "O57": [4.25, 10.2, 7.05], "O58": [8.82, 10.91, 9.17], "O59": [4.41, 8.71, 4.84], "O60": [7.68, 6.39, 6.2], "O61": [1.29, 9.88, 2.48], "O62": [11.31, 11.01, 8.44], "O63": [7.36, 8.97, 9.81], "O64": [6.49, 8.84, 6.5], "O65": [10.79, 8.93, 5.56], "O66": [0.68, 2.49, 9.22], "O67": [7.64, 2.49, 0.63], "O68": [10.43, 9.51, 2.14], "O69": [8.31, 6.04, 2.57], "O70": [6.32, 7.25, 3.83], "Si71": [7.95, 4.17, 11.35], "Si72": [6.58, 1.28, 0.72], "Si73": [6.5, 7.27, 6.83], "Si74": [11.42, 4.7, 5.72], "Si75": [4.72, 7.48, 3.86], "Si76": [5.26, 1.36, 10.18], "Si77": [3.51, 6.12, 2.35], "Si78": [9.15, 8.89, 1.35], "Si79": [1.83, 10.48, 3.87], "Si80": [2.94, 2.93, 6.01], "Si81": [4.4, 1.12, 4.25], "Si82": [6.09, 8.05, 9.62], "Si83": [0.57, 9.61, 8.66], "Si84": [5.26, 9.67, 5.84], "Si85": [7.92, 10.36, 10.37], "Si86": [3.96, 8.17, 10.79], "Si87": [9.54, 5.86, 1.53], "Si88": [7.63, 4.78, 6.4], "Si89": [11.87, 8.76, 2.27], "Si90": [5.44, 5.73, 11.47], "Si91": [0.53, 9.64, 5.71], "Si92": [7.81, 7.39, 3.3], "Si93": [6.11, 3.98, 9.0], "Si94": [10.92, 4.71, 10.96], "Si95": [0.54, 5.82, 3.02], "Si96": [-0.7, 3.27, 1.98], "Si97": [10.08, 0.9, 9.03], "Si98": [10.47, 7.53, 4.8], "Si99": [3.39, 5.48, 9.53], "Si100": [2.67, 10.72, 10.69], "Si101": [0.36, 1.9, 10.71], "Si102": [11.21, 7.77, 11.09], "Si103": [0.3, 2.05, 4.48], "Si104": [6.72, 1.08, 3.67], "Si105": [1.36, 3.61, 8.29], "Si106": [9.04, 2.97, 4.35], "Si107": [9.17, 3.78, 8.72], "Si108": [1.47, 6.44, 0.34], "Si109": [4.63, 5.24, 6.79], "Cu110": [3.78, 10.1, 8.61]}}, "gap_in_hse06_ev": 5.61, "gap_in_r2scan_ev": 4.63, "levels": [{"charges": "0/−1", "above_valence_edge_in_hse06_ev": 1.56, "below_conduction_edge_in_hse06_ev": 4.05, "above_valence_edge_in_r2scan_ev": 0.8}, {"charges": "−1/−2", "above_valence_edge_in_hse06_ev": 2.75, "below_conduction_edge_in_hse06_ev": 2.86, "above_valence_edge_in_r2scan_ev": 2.49}], "vertical_levels": [{"from_charge": "−1", "to_charge": "0", "above_valence_edge_in_hse06_ev": 0.51, "below_conduction_edge_in_hse06_ev": 5.1}, {"from_charge": "−1", "to_charge": "−2", "above_valence_edge_in_hse06_ev": 3.79, "below_conduction_edge_in_hse06_ev": 1.82}, {"from_charge": "−2", "to_charge": "−1", "above_valence_edge_in_hse06_ev": 1.86, "below_conduction_edge_in_hse06_ev": 3.75}], "u_by_charge_in_hse06_ev": {"−1": 1.19}, "states_in_hse06": [{"charge": "0", "unpaired_electrons": 1, "carriers": "on or beside the defect", "lowest_of_the_charges_tried_at_fermi_levels": "below 1.56 eV", "formation_energy_in_r2scan_ev": 7.16, "bonds_of_the_added_Cu": "O at 1.76, N at 1.81, N at 1.83 Å", "atoms_with_most_spin": [{"atom": "N4", "spin": 0.83, "from_the_added_atom_angstrom": 2.9, "bonds": "Si at 1.68, Si at 1.70 Å"}, {"atom": "Cu110", "spin": 0.34}, {"atom": "N8", "spin": -0.16, "from_the_added_atom_angstrom": 1.8, "bonds": "Si at 1.72, Si at 1.73, Cu at 1.81 Å"}, {"atom": "N7", "spin": -0.1, "from_the_added_atom_angstrom": 1.8, "bonds": "Si at 1.70, Si at 1.71, Cu at 1.83 Å"}], "other_minima": [{"uncorrected_energy_over_this_in_hse06_ev": 0.0, "unpaired_electrons": 3, "carriers": "some trapped elsewhere in the film"}, {"uncorrected_energy_over_this_in_hse06_ev": 0.24, "unpaired_electrons": 3}], "unpaired_electrons_tried_in_either_method": [1, 3], "starts": {"HSE06": 6, "r²SCAN": 18}, "largest_force_ev_per_angstrom": 0.019, "relaxed_positions_of_atoms_that_moved_over_0.15_angstrom": {"N4": [1.63, 9.87, 9.72], "N7": [3.77, 0.55, 9.75], "N8": [4.58, 8.92, 9.33], "N19": [6.52, 0.49, 10.83], "O35": [6.5, 7.17, 8.36], "O39": [4.28, 5.1, 1.2], "O41": [11.03, 8.55, 9.68], "O44": [0.99, 9.28, 7.31], "O45": [1.57, 0.99, 11.33], "O53": [4.21, 7.55, 2.17], "O57": [4.28, 10.03, 6.76], "O58": [8.62, 11.11, 9.31], "O59": [4.51, 8.68, 4.56], "O62": [11.03, 10.92, 8.42], "O64": [6.6, 8.8, 6.26], "O65": [10.91, 8.84, 5.68], "O70": [6.38, 7.08, 3.8], "Si75": [4.8, 7.37, 3.71], "Si76": [5.15, 1.4, 10.29], "Si83": [0.3, 9.58, 8.74], "Si84": [5.32, 9.6, 5.64], "Si85": [7.82, 10.4, 10.49], "Si100": [2.57, 10.71, 10.85], "Cu110": [4.14, 10.45, 8.46]}}, {"charge": "−1", "unpaired_electrons": 2, "carriers": "on or beside the defect", "lowest_of_the_charges_tried_at_fermi_levels": "above 1.56 eV and below 2.75 eV", "formation_energy_in_r2scan_ev": 7.96, "correction_included_in_hse06_ev": 0.31, "bonds_of_the_added_Cu": "O at 1.83, N at 1.89, N at 1.99, N at 2.02 Å", "atoms_with_most_spin": [{"atom": "Cu110", "spin": 0.91}, {"atom": "N8", "spin": 0.3, "from_the_added_atom_angstrom": 1.9, "bonds": "Si at 1.69, Si at 1.70, Cu at 1.89 Å"}, {"atom": "N7", "spin": 0.29, "from_the_added_atom_angstrom": 2.0, "bonds": "Si at 1.66, Si at 1.69, Cu at 2.02 Å"}, {"atom": "N4", "spin": 0.21, "from_the_added_atom_angstrom": 2.0, "bonds": "Si at 1.65, Si at 1.67, Cu at 1.99 Å"}], "other_minima": [{"uncorrected_energy_over_this_in_hse06_ev": 0.28, "unpaired_electrons": 0}], "unpaired_electrons_tried_in_either_method": [0, 2], "starts": {"HSE06": 3, "r²SCAN": 17}, "largest_force_ev_per_angstrom": 0.028, "relaxed_positions_of_atoms_that_moved_over_0.15_angstrom": {"N4": [1.89, 10.02, 9.48], "N7": [3.77, 0.67, 9.82], "O45": [1.48, 0.9, 11.34], "O57": [4.3, 10.18, 6.82], "O58": [8.7, 11.0, 9.23], "O59": [4.49, 8.69, 4.67], "O62": [11.15, 10.96, 8.43], "O64": [6.58, 8.82, 6.32], "Si100": [2.59, 10.73, 10.82], "Cu110": [3.61, 10.27, 8.51]}}, {"charge": "−2", "unpaired_electrons": 1, "carriers": "on or beside the defect", "lowest_of_the_charges_tried_at_fermi_levels": "above 2.75 eV", "formation_energy_in_r2scan_ev": 10.45, "correction_included_in_hse06_ev": 1.27, "bonds_of_the_added_Cu": "O at 1.84, N at 1.90, N at 1.95 Å", "atoms_with_most_spin": [{"atom": "Cu110", "spin": 0.71}, {"atom": "N8", "spin": 0.12, "from_the_added_atom_angstrom": 1.9, "bonds": "Si at 1.67, Si at 1.69, Cu at 1.90 Å"}], "unpaired_electrons_tried_in_either_method": [1], "starts": {"HSE06": 1, "r²SCAN": 12}, "largest_force_ev_per_angstrom": 0.029, "relaxed_positions_of_atoms_that_moved_over_0.15_angstrom": {"N4": [1.7, 10.07, 9.55], "N7": [3.76, 0.73, 9.88], "N19": [6.53, 0.48, 10.87], "O32": [7.05, 0.66, 2.15], "O41": [11.06, 8.59, 9.7], "O45": [1.49, 0.95, 11.38], "O49": [5.15, 2.01, 0.42], "O53": [4.17, 7.58, 2.21], "O57": [4.2, 10.13, 6.72], "O58": [8.59, 11.1, 9.29], "O59": [4.5, 8.68, 4.6], "O62": [10.99, 10.91, 8.38], "O64": [6.55, 8.82, 6.32], "O70": [6.36, 7.09, 3.78], "Si75": [4.78, 7.38, 3.74], "Si76": [5.15, 1.43, 10.35], "Si83": [0.39, 9.64, 8.76], "Si84": [5.27, 9.62, 5.7], "Si85": [7.81, 10.38, 10.48], "Cu110": [3.97, 10.49, 8.51]}}], "notes_on_the_results": {"warnings": ["HSE06 often shares a hole between two O in silica, as at five of our six sites of Al there, where spin resonance finds it on one."]}}